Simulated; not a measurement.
{"material": "amorphous Ge₂₈Si₂₁Ga₂₀Te₃₁", "family": "selector and phase-change alloys", "design": {"base": "Ge", "second": "Si", "second_percent": 21, "third": "Te", "third_percent": 31, "fourth": "Ga", "fourth_percent": 20}, "nominal_atomic_percent": {"Ga": 20.0, "Ge": 28.0, "Si": 21.0, "Te": 31.0}, "method": "One cell of this glass, which learned potentials quenched from the melt and DFT then relaxed. One cell's values scatter about the glass's. The melts were cooled under a load, which was chosen to bring six trial glasses near their measured densities. So fast a quench leaves more disorder than a real glass has, and the composition may really crystallise or unmix. VASP then calculated the cells in r²SCAN+rVV10 at one k-point, without spin. A cell counts as relaxed if no force is over 0.15 eV/Å. A learned potential proposes how the ions follow a strain or a field, and directions in which it slides are pinned. That can leave one cell's modulus a fifth too high. The moduli are Voigt's averages, an upper bound. Neighbours are counted within 0.4 Å of the sum of their covalent radii but not across four-membered rings, and their means are over the atoms. The mean bond length averages each kind of bond's median. The formation energy is from the elements' crystals and molecules, whose runs had their own cutoff and k-meshes, with no correction. The electrons' responses are plain r²SCAN's. The spectrum is of independent electrons on a finer mesh, with the empty bands raised by HSE06's shift. Tauc's line is fitted where α is 100,000 to 400,000 per cm. The index is at 1550 nm, from that spectrum alone. The index leaves out the defects' absorption, below the Tauc gap or under 0.25 eV in r²SCAN. A nearly gapless cell's index can be a fifth from the others'.", "check_against_measurements": {"summary": "Against measurements on chalcogenide films and glasses, this method's mean error, and its root-mean-square error in a change, were: density 3% low and 4% (32 cases, and 1 with no value); Young's modulus 14% low and 20% (32 cases); index 7% high and 11% (18 cases); dielectric constant κ 4% high and 24% (8 cases, and 2 with no value); Tauc gap 22% low and 29% (27 cases). Over amorphous materials of all sorts, they were 1% high and 2% for 50 bond lengths, and 1% high and 13% for 53 coordination numbers. Between like materials the Tauc gap did no better than predicting no change. There were too few cases to judge dielectric constant κ. No formation energy or thermal conductivity was compared.", "properties": {"density": {"bar": "met", "least_change_taken_as_resolved": "10%"}, "Young's modulus": {"bar": "missed, with an error in a change of 20%, against a bar of 13% and 44% for predicting no change", "least_change_taken_as_resolved": "22%"}, "refractive index": {"bar": "missed, with an error in a change of 11%, against a bar of 3.5% and 22% for predicting no change", "least_change_taken_as_resolved": "13%"}, "mean bond length": {"bar": "missed, with an error in a change of 2.7% among films, against a bar of 2% and 22% for predicting no change", "least_change_taken_as_resolved": "4%"}, "mean coordination number": {"bar": "missed, with an error in a change of 13% (15% among films), against a bar of 10% and 69% for predicting no change", "least_change_taken_as_resolved": "17%"}}, "failed": {"Tauc gap, between like materials": "an error in a change of 29%, against a bar of 9% and 24% for predicting no change"}}, "atoms_in_the_cell": {"Ga": 20, "Ge": 28, "Si": 21, "Te": 31}, "density_g_per_cm3": 5.006, "youngs_modulus_gpa": 58.668, "mean_coordination": 3.56, "mean_bond_length_angstrom": 2.551, "formation_energy_ev_per_atom": 0.015, "static_dielectric_constant": 20.121, "refractive_index": 4.287, "tauc_gap_ev": 0.758, "bulk_modulus_gpa": 36.136, "shear_modulus_gpa": 23.86, "electronic_dielectric_constant": 14.994, "hse06_gap_between_levels_at_gamma_ev": 0.772, "failures": [], "structure_from_the_learned_potential": {"cubic_cell_side_angstrom": 13.779, "positions_angstrom": {"Ga": [[10.798, 0.134, 6.605], [10.641, 6.869, 3.12], [0.345, 10.386, 3.909], [4.068, 13.446, 0.934], [9.892, 4.908, 0.335], [10.364, 1.01, 2.38], [13.706, 12.617, 0.176], [3.105, 2.114, 7.397], [6.423, 10.31, 8.568], [2.439, 11.645, 8.572], [12.804, 6.826, 9.24], [2.761, 6.566, 10.763], [12.061, 8.928, 13.54], [7.513, 6.046, 3.699], [11.146, 12.294, 10.271], [2.75, 5.658, 6.879], [5.551, 13.192, 11.501], [9.565, 6.444, 8.94], [5.639, 12.077, 5.682], [7.659, 11.957, 1.081]], "Ge": [[12.772, 2.647, 0.207], [4.553, 10.972, 3.767], [10.929, 2.539, 7.141], [0.34, 5.119, 6.604], [6.818, 5.049, 11.222], [4.975, 0.682, 8.136], [0.571, 13.263, 8.776], [4.895, 10.108, 12.054], [4.701, 12.031, 7.932], [13.626, 7.027, 1.831], [1.797, 9.373, 7.806], [5.572, 8.032, 8.773], [8.183, 1.32, 10.216], [3.704, 7.892, 7.179], [4.421, 9.397, 0.644], [7.028, 11.296, 10.729], [4.091, 3.665, 13.469], [13.777, 4.052, 4.449], [2.804, 1.491, 13.596], [0.731, 1.003, 0.997], [13.71, 9.039, 6.082], [4.09, 8.703, 4.855], [10.82, 10.211, 11.789], [0.214, 1.665, 5.087], [1.61, 0.535, 3.428], [7.182, 6.231, 9.123], [4.129, 3.887, 2.81], [8.748, 12.809, 9.675]], "Si": [[8.619, 13.035, 7.262], [11.623, 4.632, 3.6], [0.99, 10.939, 1.598], [12.618, 6.949, 6.825], [0.139, 3.627, 12.007], [8.972, 4.301, 12.029], [5.008, 3.449, 11.149], [10.261, 4.111, 5.431], [0.741, 1.581, 7.475], [6.219, 13.463, 13.759], [11.108, 1.327, 12.791], [13.101, 3.396, 8.01], [4.681, 7.965, 11.011], [10.341, 4.563, 10.201], [9.266, 3.001, 8.832], [11.017, 3.31, 1.752], [5.8, 1.423, 10.229], [10.369, 6.165, 6.653], [8.88, 2.029, 12.377], [12.696, 4.524, 10.102], [3.313, 11.294, 1.678]], "Te": [[11.03, 12.954, 0.366], [8.153, 3.569, 4.085], [8.537, 13.151, 3.259], [4.172, 1.069, 3.242], [5.903, 6.792, 12.901], [1.521, 1.564, 11.291], [3.261, 4.346, 9.325], [12.083, 6.285, 13.285], [8.62, 6.886, 1.411], [0.993, 8.872, 0.095], [11.709, 9.197, 2.449], [7.206, 4.086, 7.675], [12.242, 11.947, 7.794], [9.063, 7.691, 5.125], [4.122, 3.832, 5.629], [6.569, 9.869, 2.252], [1.62, 7.908, 4.223], [1.511, 4.363, 2.381], [13.631, 11.81, 11.396], [7.03, 2.044, 0.344], [10.856, 8.697, 9.555], [8.341, 10.097, 12.722], [5.01, 6.725, 3.338], [6.789, 0.766, 6.169], [1.909, 12.211, 5.154], [12.064, 13.764, 4.261], [1.927, 5.288, 12.897], [0.967, 8.348, 10.096], [7.987, 10.738, 6.405], [3.13, 11.906, 11.336], [11.699, 1.164, 10.369]]}}, "structure_relaxed_by_dft": {"cubic_cell_side_angstrom": 13.83, "positions_angstrom": {"Ga": [[10.788, 0.184, 6.558], [10.653, 6.994, 3.257], [0.035, 10.418, 4.024], [4.109, 13.529, 1.0], [9.869, 4.91, 0.38], [10.361, 1.085, 2.398], [13.645, 12.559, 0.361], [3.141, 2.271, 7.394], [6.507, 10.319, 8.582], [2.519, 11.634, 8.779], [12.832, 6.856, 9.311], [2.835, 6.458, 10.687], [12.105, 8.706, 0.356], [7.488, 6.057, 3.574], [11.25, 12.533, 10.013], [2.54, 5.931, 6.461], [5.541, 13.181, 11.556], [9.606, 6.514, 9.052], [5.613, 12.188, 5.722], [7.731, 12.079, 1.146]], "Ge": [[12.794, 2.677, 0.152], [4.649, 10.999, 3.745], [10.939, 2.565, 7.149], [0.22, 5.182, 6.635], [6.871, 5.032, 11.302], [4.955, 0.732, 8.187], [0.85, 13.158, 7.678], [4.893, 10.107, 12.054], [4.749, 12.087, 8.026], [13.785, 6.739, 2.142], [1.865, 9.429, 7.878], [5.644, 8.048, 8.798], [8.222, 1.362, 10.237], [3.758, 7.931, 7.221], [4.452, 9.495, 0.656], [7.117, 11.3, 10.75], [4.129, 3.712, 13.565], [13.773, 4.17, 4.406], [2.926, 1.505, 13.564], [0.745, 0.985, 0.775], [0.031, 9.018, 6.133], [4.218, 8.724, 4.87], [11.077, 9.767, 12.232], [0.208, 1.792, 4.946], [1.609, 0.58, 3.353], [7.233, 6.236, 9.216], [4.2, 3.912, 2.771], [8.775, 12.881, 9.718]], "Si": [[8.625, 13.128, 7.296], [11.602, 4.704, 3.606], [0.989, 10.903, 1.79], [12.559, 7.042, 6.878], [0.165, 3.551, 11.977], [9.044, 4.341, 12.08], [5.048, 3.433, 11.262], [10.269, 4.195, 5.471], [0.771, 1.713, 7.309], [6.236, 13.478, 13.823], [11.161, 1.364, 12.747], [13.091, 3.401, 8.019], [4.697, 7.939, 11.008], [10.386, 4.564, 10.216], [9.271, 3.035, 8.829], [11.036, 3.347, 1.769], [5.82, 1.394, 10.314], [10.293, 6.23, 6.732], [8.933, 2.062, 12.396], [12.743, 4.511, 10.125], [3.294, 11.389, 1.728]], "Te": [[11.004, 13.142, 0.416], [8.238, 3.603, 3.982], [8.667, 13.157, 3.336], [4.226, 1.052, 3.33], [6.091, 6.952, 12.876], [1.453, 1.38, 11.347], [3.673, 4.338, 9.264], [12.214, 6.15, 13.641], [8.728, 7.0, 1.401], [0.973, 8.759, 0.375], [11.393, 9.506, 2.78], [7.305, 4.19, 7.612], [12.264, 11.976, 7.605], [8.852, 7.658, 5.199], [4.12, 4.026, 5.599], [6.631, 9.922, 2.249], [1.727, 7.802, 4.346], [1.478, 4.37, 2.291], [13.088, 11.423, 11.621], [7.138, 1.987, 0.344], [10.914, 8.766, 9.784], [8.559, 10.306, 12.821], [4.979, 6.795, 3.176], [6.779, 0.808, 6.214], [1.824, 12.367, 5.214], [12.103, 0.059, 4.215], [1.945, 5.245, 12.832], [1.036, 8.276, 10.127], [8.058, 10.83, 6.427], [2.985, 11.881, 11.489], [11.819, 1.232, 10.29]]}}, "run_times": ["melt and quench on a learned NEP in LAMMPS, and an anneal on PET-MAD-S 1.6, 6 runs (100 atoms): 1,034 to 1,267 s each on 4 vCPUs (AMD EPYC).", "r²SCAN+rVV10 relaxation in VASP, 6 runs (100 atoms): 401 to 1,454 s each on 16 vCPUs (AMD EPYC, Intel Xeon).", "r²SCAN response to a field in VASP, with no result, 2 runs: 84 to 98 s each on 16 vCPUs (AMD EPYC, Intel Xeon).", "r²SCAN+rVV10 elastic constants in VASP, 6 runs (100 atoms): 802 to 990 s each on 16 vCPUs (AMD EPYC, Intel Xeon).", "HSE06 levels in VASP, 4 runs (100 atoms): 106 to 428 s each on 16 vCPUs (AMD EPYC, Intel Xeon).", "r²SCAN optical spectrum in VASP, 4 runs (100 atoms): 301 to 571 s each on 16 vCPUs (AMD EPYC, Intel Xeon).", "r²SCAN response to a field in VASP, 2 runs (100 atoms): 1,155 to 2,627 s each on 16 vCPUs (AMD EPYC, Intel Xeon).", "r²SCAN+rVV10 force constants in VASP, 2 runs (100 atoms): 565 to 709 s each on 16 vCPUs (AMD EPYC)."]}